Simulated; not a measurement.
{"formula": "MgZn7Se8", "space_group": "F-43m", "property": "refractive index and optical absorption", "method": {"name": "r²SCAN by independent particles, moved to HSE06's gap, without excitons, local fields, phonons or spin–orbit coupling", "program": "dft", "known_error": "In our tests on 54 crystals with direct gaps over 1.2 eV, it missed the refractive index measured below the gap by 3% on average, while Abbe numbers were about a quarter too high, and absorption near the edge was often only half the measured."}, "notes": ["The onsets share the error of HSE06's gap. In our tests on 150 semiconductors to which it gave 1 to 4 eV, HSE06 missed the measured gap by 0.3 eV on average, and was up to about 1 eV too narrow in ionic ones.", "The remaining notes are on the crystal's structure and ground state.", "The gap in r²SCAN is typically 20 to 30% too narrow, by our tests."], "caution": "Some of these results are doubtful; see the notes after them.", "structure": {"cell": {"a": 11.402}, "sites": [["Mg", "4a", 0, 0, 0], ["Zn", "4b", 0.5, 0.5, 0.5], ["Zn", "24g", 0, 0.25, 0.25], ["Se", "16e", 0.128, 0.128, 0.128], ["Se", "16e", 0.6251, 0.6251, 0.6251]], "relaxed_in": "r²SCAN", "starting_structure": "an ordered model of a disordered alloy, made by putting other elements into a structure from the Materials Project or the Crystallography Open Database and relaxing it with the learned potential PET-OMat"}, "values": {"refractive_index_at_long_wavelengths": 2.41, "electronic_permittivity": 5.82, "refractive_index_at_589_nm": 2.57, "abbe_number": null, "onset_of_direct_absorption_at_1_per_μm_eV": 2.51, "onset_above_band_gap_eV": 0.02, "onset_of_direct_absorption_at_10_per_μm_eV": 3.72, "direct_absorption_at_589_nm_per_μm": 0, "efficiency_of_an_ideal_solar_cell_0.5_μm_thick_by_direct_absorption_percent": 11.8}, "ground_state": {"method": "r²SCAN", "program": "dft", "energy_above_hull_meV_per_atom": 9, "magnetic_order": "none"}, "notes_on_the_results": {"notes": ["Every transition is moved up by 0.54 eV, which makes the least direct gap 2.49 eV, as in HSE06. That is also its band gap.", "The transition across r²SCAN's least direct gap, at Γ, is allowed: its Kane energy 2|p|²/m is 12.62 eV, as a mean over polarisations. That is summed over the 3 transitions within about 0.03 eV of the lowest.", "Up to 9 eV, the mean ε₂, smoothed, has peaks of 17 at 6.3 eV and 8.7 at 7.9 eV.", "The index rises by 0.2037 from 656 to 486 nm, for an Abbe number of 7.7, which doesn't count, since the crystal absorbs at or near those wavelengths.", "Sunlight (AM1.5G) offers 6.3 mA/cm² above the band gap of 2.49 eV, of which a film 500 nm thick on a mirror, with no reflection at its front, absorbs 5.9. With only the radiative loss of a perfect absorber with that gap, a film's efficiency would be 11.8%.", "Spin–orbit coupling, which is left out, narrows the band gap by 0.14 eV, and may move the onsets by as much."]}, "run_times": {"this_property": ["HSE06 single point with band energies (16 atoms, 3×3×3 k-mesh, bands at 1 k-point): 40 s on 16 vCPUs (AMD EPYC).", "r²SCAN single point with independent-particle optics, 2 runs (16 atoms, 4×4×4 k-mesh): 24 s (1 k-point for the optics, 28 empty bands) and 3.6 min (69 empty bands) on 4 vCPUs (AMD EPYC).", "Together these used 27 vCPU-minutes."]}}